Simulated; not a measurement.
{"formula": "Na3SmMn3O3(AsO4)3", "space_group": "P6_3/m", "property": "effective masses", "method": {"name": "r²SCAN+U without spin–orbit coupling or phonons, as the bare bands' conductivity masses, averaged over each edge's carriers at 300 K", "program": "Our DFT code and BoltzTraP2 26.3.1"}, "notes": ["A carrier's mass is the harmonic mean over directions.", "The distance to the next band is the least at one k-point, among the states within 0.1 eV of the edge.", "A density-of-states mass is that of one band with both spins which would hold as many carriers.", "Real 4f levels, which are left out, can lie within the gap, and then take the place of a band edge.", "The moments are held in their order, which a real crystal may have lost at 300 K. Another order, even of nearly the same energy, can halve or double a heavy mass.", "These masses can depend strongly on the U, and with the same U two codes differed by a quarter in one of our tests. Real carriers in such a crystal may hop as small polarons, which are left out.", "The remaining notes are on the crystal's structure and ground state.", "Sm is calculated as trivalent, with its 4f electrons held in the core, so their moment and levels are left out. Its PAW file is pslibrary's, regenerated with an added f projector that was set by agreement with VASP.", "Sm's empty 4f level may really lie below the conduction band, and narrow the gap.", "In our tests on oxides, the gap in r²SCAN with a U missed measured ones by 0.5 eV on average, and was about as often too wide as too narrow.", "r²SCAN+U can choose the wrong magnetic order, or give one to a crystal that really has none."], "caution": "Some of these results are doubtful; see the notes after them.", "structure": {"cell": {"a": 11.114, "c": 6.005}, "sites": [["Na", "6h", 0.1024, 0.2628, 0.25], ["Sm", "2c", "1/3", "2/3", 0.25], ["Mn", "6g", 0.5, 0, 0], ["As", "6h", 0.3993, 0.2134, 0.25], ["O", "6h", 0.0868, 0.6136, 0.25], ["O", "6h", 0.2294, 0.1532, 0.25], ["O", "6h", 0.4164, 0.0707, 0.25], ["O", "12i", 0.1754, 0.4837, 0.5199]], "relaxed_in": "r²SCAN+U (U = 1.7 eV on Mn)", "starting_structure": "a measured one from the Crystallography Open Database"}, "values": {"electron_mass_mₑ": 2.8, "electron_masses_by_direction_mₑ": {"in the ab plane": 5.0, "along c": 1.5}, "electron_density_of_states_mass_mₑ": 3.8, "effective_density_of_conduction_states_at_300_K_per_cm3": 1.8e+20, "conduction_bottom_at": "H", "distance_to_the_next_conduction_band_of_its_spin_eV": 0.0, "distance_to_the_conduction_bottom_of_the_other_spin_eV": 1.47, "hole_mass_mₑ": 5.6, "hole_masses_by_direction_mₑ": {"in the ab plane": 23, "along c": 2.2}, "hole_density_of_states_mass_mₑ": 4.8, "effective_density_of_valence_states_at_300_K_per_cm3": 2.6e+20, "valence_top_at": "K", "distance_to_the_next_valence_band_of_its_spin_eV": 0.0, "distance_to_the_valence_top_of_the_other_spin_eV": 1.41}, "ground_state": {"method": "r²SCAN+U", "program": "our DFT code", "energy_above_hull_meV_per_atom": 0, "magnetic_order_without_4f_moments": "ferromagnetic"}, "notes_on_the_results": {"notes": ["Two bands of one spin meet at the conduction bottom, to within 5 meV.", "The gap of these bands, 1.55 eV, is well under HSE06's, 3.06, but HSE06 can overstate the gaps of such compounds, so either may be the nearer."], "on_the_method": {"known_error": "We have no test on magnets or on bands as narrow as its holes', whose masses depend strongly on the functional and the U, and whose real carriers often hop as small polarons."}}, "run_times": {"this_property": ["Our DFT code, r²SCAN+U single point with band energies, 8 runs (50 atoms, 96 k-points, spin-polarised): from 34 s (bands at 1 k-point) to 4.1 min (bands at 160 k-points) on 16 vCPUs (AMD EPYC), summing to 22 min.", "BoltzTraP2, band interpolation and Boltzmann transport (50 atoms, 12 bands, 295 irreducible k-points): 4 s on 4 vCPUs (Intel Xeon).", "Together these used 5.9 vCPU-hours."]}}